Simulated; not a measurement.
{"formula": "NaCr3O8", "space_group": "C2/m", "property": "electric field gradients and quadrupole couplings", "method": {"name": "r²SCAN+U (U = 1 eV on Cr)", "program": "dft", "known_error": "In our tests on 74 crystals, none a known magnet or with a U, 83 quadrupole couplings lay typically 10% from the measured ones, but small ones can be far off, and in four salts with nearly degenerate d orbitals Fe's Mössbauer splittings were mostly 1.6 to 3 times too large."}, "notes": ["The gradients are for atoms at rest. Vzz is the tensor's principal value of largest size. A coupling is the size of eQVzz/h, for the isotope's tabulated quadrupole moment Q (Stone, IAEA, INDC(NDS)-0833, 2021). A site's number counts its element's sites in the structure's order.", "The gradients are those of the magnetic state, whose order, uneven filling of the orbitals or slight distortion can give a site a gradient or an asymmetry that the structure's symmetry forbids. Where it makes a site's atoms differ, the largest is given. An NQR line leaves out the hyperfine field of that order, which would split it.", "The remaining notes are on the crystal's structure and ground state.", "In our tests on oxides, the gap in r²SCAN with a U missed measured ones by 0.5 eV on average, and was about as often too wide as too narrow.", "r²SCAN+U can choose the wrong magnetic order, or give one to a crystal that really has none."], "caution": "Some of these results are doubtful; see the notes after them.", "structure": {"cell": {"a": 8.458, "b": 5.468, "c": 6.801, "beta": 89.5}, "sites": [["Na", "2a", 0, 0, 0], ["Cr", "2c", 0, 0, 0.5], ["Cr", "4i", 0.3608, 0, 0.274], ["O", "4i", 0.2263, 0, 0.4481], ["O", "4i", 0.2811, 0, 0.0637], ["O", "8j", 0.0274, 0.2478, 0.7061]], "relaxed_in": "r²SCAN+U (U = 1 eV on Cr)", "starting_structure": "a calculated one from the Materials Project"}, "values": {"sites": {"Na": {"Vzz_1e21_V_per_m2": -0.73, "asymmetry": 0.87, "Vzz_axis": "along c", "isotope": "23Na", "quadrupole_coupling_size_MHz": 1.84, "highest_NQR_line_MHz": 1.03}, "Cr1": {"Vzz_1e21_V_per_m2": -0.54, "asymmetry": 0.39, "isotope": "53Cr", "quadrupole_coupling_size_MHz": 1.96, "highest_NQR_line_MHz": 1.0}, "Cr2": {"Vzz_1e21_V_per_m2": 1.59, "asymmetry": 0.34, "isotope": "53Cr", "quadrupole_coupling_size_MHz": 5.78, "highest_NQR_line_MHz": 2.95}, "O1": {"Vzz_1e21_V_per_m2": 3.76, "asymmetry": 0.87, "isotope": "17O", "quadrupole_coupling_size_MHz": 2.33, "highest_NQR_line_MHz": 0.629}, "O2": {"Vzz_1e21_V_per_m2": 1.95, "asymmetry": 0.48, "isotope": "17O", "quadrupole_coupling_size_MHz": 1.21, "highest_NQR_line_MHz": 0.347}, "O3": {"Vzz_1e21_V_per_m2": 5.55, "asymmetry": 0.39, "isotope": "17O", "quadrupole_coupling_size_MHz": 3.44, "highest_NQR_line_MHz": 1.0}}}, "ground_state": {"method": "r²SCAN+U", "program": "dft", "energy_above_hull_meV_per_atom": 0, "magnetic_order": "antiferromagnetic"}, "notes_on_the_results": {"notes": ["Where the asymmetry is near 1, Vzz's sign and axis say little."]}, "run_times": {"this_property": ["r²SCAN+U single point with electric field gradients (24 atoms, 144 k-points, spin-polarised): 39 s on 16 vCPUs (AMD EPYC)."]}}